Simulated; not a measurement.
{"formula": "Ba7Sr6", "space_group": "Cm", "property": "electric field gradients and quadrupole couplings", "method": {"name": "r²SCAN", "program": "dft", "known_error": "In our tests on 74 crystals, none a known magnet or with a U, 83 quadrupole couplings lay typically 10% from the measured ones, but small ones can be far off, and in four salts with nearly degenerate d orbitals Fe's Mössbauer splittings were mostly 1.6 to 3 times too large."}, "notes": ["The gradients are those of the magnetic state, whose order, uneven filling of the orbitals or slight distortion can give a site a gradient or an asymmetry that the structure's symmetry forbids. An NQR line leaves out the hyperfine field of that order, which would split it."], "caution": "Some of these results are doubtful; see the notes after them.", "values": {"sites": null}, "structure": {"cell": {"a": 13.976, "b": 8.191, "c": 15.051, "beta": 106.66}, "sites": [["Ba", "2a", 0, 0, 0], ["Ba", "2a", 0.0512, 0, 0.7472], ["Ba", "2a", 0.1687, 0, 0.515], ["Ba", "4b", 0.2454, 0.253, 0.9719], ["Ba", "4b", 0.4126, 0.2479, 0.5085], ["Sr", "2a", 0.2525, 0, 0.2459], ["Sr", "2a", 0.4317, 0, 0.8013], ["Sr", "2a", 0.5384, 0, 0.1054], ["Sr", "2a", 0.6232, 0, 0.3833], ["Sr", "2a", 0.7146, 0, 0.6858], ["Sr", "2a", 0.9093, 0, 0.2466]], "relaxed_in": "r²SCAN", "starting_structure": "a calculated one from the Alexandria database"}, "ground_state": {"method": "r²SCAN", "program": "dft", "energy_above_hull_meV_per_atom": 92, "magnetic_order": "ferrimagnetic", "kind_of_order_is_decided_in_this_method": false}, "notes_on_the_results": {"notes": ["The gradients are for atoms at rest. Vzz is the tensor's principal value of largest size, in 10²¹ V/m², and η its asymmetry. C_Q is the size of eQVzz/h, for ¹³⁷Ba, which has spin 3/2 and Q = +236 mb (Stone, IAEA, INDC(NDS)-0833, 2021). A site's number counts its element's sites in the structure's order. None is given as a value, since a gradient at Ba didn't settle.", "At Ba1, Vzz = +4.25 and η = 0.24, so ¹³⁷Ba has C_Q = 24.2 MHz and its NQR line at 12.2 MHz. A coarser mesh of k-points changes it by 23%.", "The gradient at Ba2 didn't settle, since its Vzz of about +2.57 changes by 1.64 on a coarser mesh of k-points.", "The gradient at Ba3 didn't settle, since its Vzz of about +4.94 changes by 1.60 on a coarser mesh of k-points.", "At Ba4, Vzz = +4.68 and η = 0.54, so ¹³⁷Ba has C_Q = 26.7 MHz and its NQR line at 14.0 MHz. A coarser mesh of k-points changes it by 17%.", "At Ba5, Vzz = +4.76 at 26° to its shortest bond (to Ba) and η = 0.45, so ¹³⁷Ba has C_Q = 27.2 MHz and its NQR line at 14.0 MHz. A coarser mesh of k-points changes it by 24%.", "Vzz at other sites: Sr1 −1.64, Sr2 −1.30, Sr3 +1.42, Sr4 +1.48, Sr5 +0.70 (with η = 1.00, so of unsure sign), Sr6 −1.47. Vzz at Sr1, Sr2, Sr3 and Sr5 is unsure, since it changes much with the k-points.", "At another element's site that isn't called unsure, a coarser mesh of k-points may change the gradient by up to a quarter, or by 0.04 × 10²¹ V/m² where it is small.", "The remaining notes are on the crystal's structure and ground state.", "The crystal's relaxation began in space group R-3m with 13 atoms in the primitive cell, and didn't keep that symmetry.", "The magnetic order is undecided, since the lowest states are too close to rank with confidence. DFT often gives a metal weak moments that the real one lacks, so this one's may not be real."]}, "run_times": {"this_property": ["r²SCAN single point with electric field gradients (13 atoms, 256 k-points, spin-polarised): 60 min on 32 vCPUs (Intel Xeon).", "r²SCAN single point with electric field gradients (13 atoms, 108 k-points, spin-polarised): 52 min on 16 vCPUs (Intel Xeon).", "Together these used 46 vCPU-hours."]}}